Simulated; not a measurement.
{"formula": "CaFe6Ge6", "space_group": "P6/mmm", "property": "electric field gradients and quadrupole couplings", "method": {"name": "r²SCAN", "program": "dft", "known_error": "In our tests on 74 crystals, none a known magnet or with a U, 83 quadrupole couplings lay typically 10% from the measured ones, but small ones can be far off, and in four salts with nearly degenerate d orbitals Fe's Mössbauer splittings were mostly 1.6 to 3 times too large."}, "notes": ["The gradients are for atoms at rest. Vzz is the tensor's principal value of largest size. A coupling is the size of eQVzz/h, for the isotope's tabulated quadrupole moment Q (Stone, IAEA, INDC(NDS)-0833, 2021). A site's number counts its element's sites in the structure's order.", "The gradients are those of the magnetic state, whose order, uneven filling of the orbitals or slight distortion can give a site a gradient or an asymmetry that the structure's symmetry forbids. Where it makes a site's atoms differ, the largest is given. An NQR line leaves out the hyperfine field of that order, which would split it.", "The remaining notes are on the crystal's structure and ground state.", "r²SCAN puts the magnetic metals Cr, Fe and Co too low in energy beside many of their compounds, so one that has been made can seem unstable, most of all where that element is among its competing phases.", "r²SCAN can give a metal moments that are too large, or that the real one lacks, and can choose the wrong order."], "caution": "Some of these results are doubtful; see the notes after them.", "structure": {"cell": {"a": 5.12, "c": 8.164}, "sites": [["Ca", "1a", 0, 0, 0], ["Fe", "6i", 0.5, 0, 0.2507], ["Ge", "2c", "1/3", "2/3", 0], ["Ge", "2d", "1/3", "2/3", 0.5], ["Ge", "2e", 0, 0, 0.3466]], "relaxed_in": "r²SCAN", "starting_structure": "a guess, made by putting other elements into another crystal's structure, and relaxing or resizing it with learned potentials"}, "values": {"sites": {"Ca": {"Vzz_1e21_V_per_m2": -0.28, "asymmetry": 0.0, "Vzz_axis": "along c (towards a neighbouring Ge)", "isotope": "43Ca", "quadrupole_coupling_size_MHz": 0.273, "highest_NQR_line_MHz": 0.059}, "Fe": {"Vzz_1e21_V_per_m2": -3.23, "asymmetry": 0.78}, "Ge1": {"Vzz_1e21_V_per_m2": -11.4, "asymmetry": 0.0, "isotope": "73Ge", "quadrupole_coupling_size_MHz": 53.8, "highest_NQR_line_MHz": 8.97}, "Ge2": {"Vzz_1e21_V_per_m2": -15.2, "asymmetry": 0.0, "isotope": "73Ge", "quadrupole_coupling_size_MHz": 72.1, "highest_NQR_line_MHz": 12.0}, "Ge3": {"Vzz_1e21_V_per_m2": -4.33, "asymmetry": 0.0, "isotope": "73Ge", "quadrupole_coupling_size_MHz": 20.5, "highest_NQR_line_MHz": 3.42}}}, "ground_state": {"method": "r²SCAN", "program": "dft", "energy_above_hull_meV_per_atom": 26, "magnetic_order": "antiferromagnetic"}, "notes_on_the_results": {"notes": ["At Fe, Ge1, Ge2 and Ge3, a coarser mesh of k-points may change the gradient by up to a quarter, or by 0.04 × 10²¹ V/m² where it is small."]}, "run_times": {"this_property": ["r²SCAN single point with electric field gradients, 2 runs (13 atoms, spin-polarised): 37 s (600 k-points) and 62 s (1,176 k-points) on 16 vCPUs (AMD EPYC)."]}}